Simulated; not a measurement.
{"formula": "YZnIn6", "space_group": "P4/mmm", "property": "optical response and colour of a metal", "method": {"name": "r²SCAN", "program": "dft", "known_error": "In our tests on 21 metals, its reflectance near 633 nm missed the measured one by 4 percentage points in the median, but by 19 to 28 in copper, TiN and AuAl₂, and in an earlier test by 38 in VN."}, "notes": ["The spectrum is that of independent particles, without local fields or spin–orbit coupling. The free electrons' damping isn't calculated, but taken as 0.1 eV. The transitions between bands are smeared by 0.1 eV, and their lifetimes, which would smooth peaks and dips, are left out.", "A reflectance is a flat surface's at normal incidence, and the colour is that of its mirror reflection in daylight. They and ε are means over polarisations. The film is free-standing and has that mean ε, and the sunlight is AM1.5G. The sphere is far smaller than the wavelength, and a value for a range is a mean over photon energy.", "The lowest plasmon is taken as the first energy at which ε₁ rises through zero with an ε₂ under 2, or under 5 if that zero is sharp. The strongest peak of energy loss can lie far higher. Over 8 eV ε₁ often grazes zero, so the plasmon can be many eV wide, and another zero could have counted. Its energy hasn't been tested against measurement."], "values": {"unscreened_plasma_energy_of_free_electrons_eV": 6.07, "least_unscreened_plasma_energy_over_polarisations_eV": 5.86, "polarisation_of_plasmon_and_onset": "none, as they are those of the mean ε", "lowest_plasmon_eV": 11.69, "interband_onset_eV": null, "reflectance_percent": {"450 nm": 78, "550 nm": 80, "633 nm": 80, "650 nm": 80}, "permittivity_at_633_nm": {"ε1": -30, "ε2": 27}, "interband_ε2": {"0.5 eV": 165, "0.75 eV": 87, "1 eV": 68, "1.25 eV": 51, "1.5 eV": 49, "2 eV": 26, "3 eV": 9.9, "5 eV": 3.0}, "plasmonic_quality_−ε1/ε2_at_633_nm": 1.1, "colour_CIELAB": {"L*": 92, "a*": -1, "b*": 1, "C*": 1}, "sunlight_absorbed_by_an_opaque_piece_percent": 20, "daylight_through_a_10_nm_film_percent": 14, "width_of_hyperbolic_range_eV": 0.0, "absorption_of_a_small_sphere_in_water_um2_per_um3": {"400 to 700 nm": 8.1, "700 to 1350 nm": 2.1}, "mean_interband_ε2_from_800_to_2500_nm": 75}, "structure": {"cell": {"a": 6.672, "c": 4.336}, "sites": [["Y", "1a", 0, 0, 0], ["Zn", "1c", 0.5, 0.5, 0], ["In", "2f", 0, 0.5, 0], ["In", "4k", 0.2639, 0.2639, 0.5]], "relaxed_in": "r²SCAN", "starting_structure": "a calculated one from the Alexandria database"}, "ground_state": {"method": "r²SCAN", "program": "dft", "energy_above_hull_meV_per_atom": 92, "magnetic_order": "none"}, "notes_on_the_results": {"notes": ["The free electrons' plasma energy is 6.07 eV (5.9 across c and 6.5 along c). With the transitions between bands, the lowest plasmon lies at 11.69 eV, where the mean ε₁ rises through zero and ε₂, with the free electrons' part, is 0.20.", "The mean ε₂ of the transitions between bands is already over 1 at 0.3 eV, the lowest energy that is looked at, so no onset is given. A clear window, in which it stays under 1 just above the plasmon, is looked for only where the plasmon lies under 5 eV.", "At 633 nm, depending on the polarisation, it reflects 83% across c and 74% along c, a contrast of 9 points.", "The absorption of a small sphere of it in water has no strong, clear peak between 0.5 and 5 eV, but rises to 87 μm² per μm³ by 5 eV. The sphere's plasmon needs ε₁ near −3.5 and a small ε₂."]}, "run_times": {"this_property": ["r²SCAN single point with independent-particle optics (8 atoms, 300 k-points, 150-point k-mesh for the optics, 113 bands, k·p interpolation between the k-points): 65 s on 4 vCPUs (Intel Xeon)."]}}